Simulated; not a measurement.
{"formula": "Ba3As2S8", "space_group": "P2_1/c", "property": "refractive index and optical absorption", "method": {"name": "r²SCAN+rVV10 by independent particles, moved to HSE06's gap, without excitons, local fields, phonons or spin–orbit coupling", "program": "dft", "known_error": "In our tests on 54 crystals with direct gaps over 1.2 eV, it missed the refractive index measured below the gap by 3% on average, while Abbe numbers were about a quarter too high, and absorption near the edge was often only half the measured."}, "notes": ["The onsets share the error of HSE06's gap. In our tests on 150 semiconductors to which it gave 1 to 4 eV, HSE06 missed the measured gap by 0.3 eV on average, and was up to about 1 eV too narrow in ionic ones.", "The remaining notes are on the crystal's structure and ground state.", "The gap in r²SCAN+rVV10 is typically 20 to 30% too narrow, by our tests."], "caution": "The crystal's structure or ground state is in some doubt; see the notes after the results.", "structure": {"cell": {"a": 17.508, "b": 6.679, "c": 11.896, "beta": 90.21}, "sites": [["Ba", "4e", 0.0731, 0.0171, 0.3288], ["Ba", "4e", 0.2467, 0.5621, 0.4727], ["Ba", "4e", 0.4259, 0.5126, 0.1519], ["As", "4e", 0.1412, 0.5138, 0.1673], ["As", "4e", 0.3581, 0.046, 0.3315], ["S", "4e", 0.0821, 0.5113, 0.3279], ["S", "4e", 0.0815, 0.733, 0.0651], ["S", "4e", 0.1206, 0.2242, 0.0932], ["S", "4e", 0.2457, 0.0811, 0.4039], ["S", "4e", 0.2539, 0.6317, 0.1998], ["S", "4e", 0.3764, 0.0495, 0.1518], ["S", "4e", 0.4091, 0.7287, 0.8961], ["S", "4e", 0.4268, 0.2119, 0.8988]], "relaxed_in": "r²SCAN+rVV10", "starting_structure": "a guess, made by putting other elements into another crystal's structure, and relaxing or resizing it with learned potentials"}, "values": {"refractive_index_at_long_wavelengths": 2.29, "electronic_permittivity": 5.24, "refractive_index_at_589_nm": 2.41, "refractive_index_at_589_nm_by_polarisation": {"at 29° from a": 2.36, "along b": 2.43, "at 29° from c": 2.44}, "birefringence_at_long_wavelengths": 0.06, "birefringence_at_589_nm": 0.081, "abbe_number": null, "onset_of_direct_absorption_at_1_per_μm_eV": 3.0, "onset_above_band_gap_eV": 0.42, "onset_of_direct_absorption_at_10_per_μm_eV": 3.56, "direct_absorption_at_589_nm_per_μm": 0, "efficiency_of_an_ideal_solar_cell_0.5_μm_thick_by_direct_absorption_percent": 4.7}, "ground_state": {"method": "r²SCAN+rVV10", "program": "dft", "energy_above_hull_meV_per_atom": 0, "magnetic_order": "none"}, "notes_on_the_results": {"notes": ["Every transition is moved up by 0.72 eV, which makes the least direct gap 2.58 eV, as in HSE06. That is also its band gap.", "The transition across r²SCAN+rVV10's least direct gap, at Γ, is forbidden or nearly so: its Kane energy 2|p|²/m is under 0.01 eV. The first transition at that point whose mean Kane energy is 1 eV or more lies 0.63 eV higher.", "Direct absorption that is under 1 per μm, but can still matter in a thick piece, begins at the least direct gap of 2.58 eV.", "Some polarisation reaches 1 per μm at 2.97 eV, and at 3.11 eV all of them do, a spread of 0.14 eV. The first polarisation lies along b and the last at 17° from a, 90° apart.", "Up to 10 eV, the mean ε₂, smoothed by 0.1 eV, has peaks of 3.1 at 4.2 eV and 9.3 at 7.2 eV.", "The mean index rises by 0.1081 from 656 to 486 nm, for an Abbe number of 13.0, which doesn't count, since the crystal absorbs at or near those wavelengths.", "Sunlight (AM1.5G) offers 5.3 mA/cm² above the band gap of 2.58 eV, of which a film 500 nm thick on a mirror, with no reflection at its front, absorbs 2.2. With only the radiative loss of a perfect absorber with that gap, a film's efficiency would be 4.7%.", "The remaining notes are on the crystal's structure and ground state.", "Learned potentials relaxed some other structures of this formula and put them higher, and DFT didn't calculate them, so one may still be lower."]}, "run_times": {"this_property": ["HSE06 single point with band energies (52 atoms, 4 k-points, bands at 6 k-points): 79 s on 32 vCPUs (Intel Xeon).", "r²SCAN+rVV10 single point with independent-particle optics (52 atoms, 18 k-points, 524 bands, k·p interpolation between the k-points): 65 s on 16 vCPUs (AMD EPYC).", "r²SCAN+rVV10 single point with independent-particle optics (52 atoms, 18 k-points, 1 k-point for the optics, 152 empty bands): 61 s on 16 vCPUs (AMD EPYC).", "Together these used 76 vCPU-minutes."]}}